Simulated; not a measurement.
{"formula": "CaZn2N2", "space_group": "P-3m1", "property": "an insulator's quasiparticle gap, as photoemission measures it", "method": {"name": "a repeat of G₀W₀, starting from the crystal as relaxed in r²SCAN", "program": "VASP 6.6.1", "settings": {"start": "r²SCAN"}, "as_run": ["G₀W₀ was repeated only on a coarser k-mesh and with the smaller bases, with no estimate of the repeat's own error. The corrections for finer meshes and for the largest basis are our DFT code's in both results, and are unchecked."], "by_quantity": ["band gap, least direct gap: G₀W₀ from r²SCAN"], "the_first_calculation_in_general": "One step of many-body perturbation theory corrects a starting functional's band edges for screened exchange and correlation. Excitons, phonons and spin–orbit coupling, which usually lower absorption edges, are left out. Started from r²SCAN it averaged 0.1 eV above 24 simple solids' measured gaps, and started from HSE06 0.3, scattering by 0.2. From r²SCAN, shallow filled d levels left gaps too narrow, by 1.4 eV in CuCl and 0.5 in ZnO, probably partly because our basis is incomplete. Our DFT code calculates the quasiparticle levels. Our own scripts extrapolate them in plane waves and k-points, interpolate the corrections onto the crystal's denser bands, and for heavy atoms may estimate spin–orbit coupling from its effect in r²SCAN."}, "notes": ["VASP repeated G₀W₀ from r²SCAN on the ground state's structure, with its own PAW files, on 9 k-points. VASP also repeated the runs that extrapolate the basis, up to a cutoff of 260 eV in the screening, on a coarse mesh. The corrections for finer meshes and higher cutoffs are our DFT code's."], "caution": "Some of these results are doubtful; see the notes after them.", "structure": {"cell": {"a": 3.44, "c": 5.977}, "sites": [["Ca", "1a", 0, 0, 0], ["Zn", "2d", "1/3", "2/3", 0.3617], ["N", "2d", "1/3", "2/3", 0.7387]], "relaxed_in": "r²SCAN", "starting_structure": "a calculated one from the Materials Project"}, "values": {"band_gap_by_G₀W₀_from_r²SCAN_in_eV": 2.0, "least_direct_gap_by_G₀W₀_from_r²SCAN_in_eV": 2.0, "excess_of_the_least_direct_gap_over_the_band_gap_by_G₀W₀_from_r²SCAN_in_eV": 0}, "notes_on_the_results": {"notes": ["Band gap by G₀W₀: 2.00 eV with VASP's runs in place of those of our DFT code, against 1.93 from our DFT code alone.", "G₀W₀ was repeated only on a coarser k-mesh and with the smaller bases, with no estimate of the repeat's own error. The corrections for finer meshes and for the largest basis are our DFT code's in both results, and are unchecked."]}, "run_times": {"this_calculation": ["VASP, G₀W₀@r²SCAN quasiparticle energies with their ground state, 3 runs (5 atoms, 9 k-points): from 38 s (176 bands, 100 eV screening cutoff) to 80 s (608 bands, 260 eV screening cutoff) on 16 vCPUs (AMD EPYC), summing to 2.8 min."]}}